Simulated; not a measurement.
{"formula": "Pb2CoNpO8", "space_group": "Cmmm", "property": "electric field gradients and quadrupole couplings", "method": {"name": "r²SCAN+U (U = 2.3 eV on Co and 1 eV on Np)", "program": "dft", "known_error": "In our tests on 74 crystals, none a known magnet or with a U, 83 quadrupole couplings lay typically 10% from the measured ones, but small ones can be far off, and in four salts with nearly degenerate d orbitals Fe's Mössbauer splittings were mostly 1.6 to 3 times too large."}, "notes": ["The gradients are for atoms at rest. Vzz is the tensor's principal value of largest size. A coupling is the size of eQVzz/h, for the isotope's tabulated quadrupole moment Q (Stone, IAEA, INDC(NDS)-0833, 2021). A site's number counts its element's sites in the structure's order.", "Spin–orbit coupling is left out, which can move the gradients at and beside Pb and Np. In our tests it moved some heavy elements' by next to nothing, and Bi's in Bi₂Se₃ by over half.", "We haven't compared a gradient at Pb with measurement, so the known error doesn't cover it.", "The gradients are those of the magnetic state, whose order, uneven filling of the orbitals or slight distortion can give a site a gradient or an asymmetry that the structure's symmetry forbids. Where it makes a site's atoms differ, the largest is given. An NQR line leaves out the hyperfine field of that order, which would split it.", "The remaining notes are on the crystal's structure and ground state.", "The ground state's moments on neptunium are the spins alone, without the orbital moments that spin–orbit coupling brings. The real moments on neptunium, and their order, may be quite different, or they may vanish.", "In our tests on oxides, the gap in r²SCAN with a U missed measured ones by 0.5 eV on average, and was about as often too wide as too narrow.", "r²SCAN+U can choose the wrong magnetic order, or give one to a crystal that really has none."], "caution": "Some of these results are doubtful; see the notes after them.", "structure": {"cell": {"a": 7.045, "b": 7.092, "c": 6.495}, "sites": [["Pb", "4k", 0, 0, 0.2415], ["Co", "2b", 0.5, 0, 0], ["Np", "2c", 0.5, 0, 0.5], ["O", "4g", 0.2059, 0, 0], ["O", "4h", 0.1933, 0, 0.5], ["O", "8n", 0, 0.3144, 0.2636]], "relaxed_in": "r²SCAN+U (U = 2.3 eV on Co and 1 eV on Np)", "starting_structure": "a calculated one from the Alexandria database"}, "values": {"sites": {"Pb": {"Vzz_1e21_V_per_m2": 19.1, "asymmetry": 0.81}, "Co": {"Vzz_1e21_V_per_m2": -7.72, "asymmetry": 0.28, "Vzz_axis": "along c", "isotope": "59Co", "quadrupole_coupling_size_MHz": 78.4, "highest_NQR_line_MHz": 16.7}, "Np": {"Vzz_1e21_V_per_m2": null}, "O1": {"Vzz_1e21_V_per_m2": -12.8, "asymmetry": 0.14, "isotope": "17O", "quadrupole_coupling_size_MHz": 7.93, "highest_NQR_line_MHz": 2.37}, "O2": {"Vzz_1e21_V_per_m2": -8.69, "asymmetry": 0.25, "isotope": "17O", "quadrupole_coupling_size_MHz": 5.38, "highest_NQR_line_MHz": 1.59}, "O3": {"Vzz_1e21_V_per_m2": 5.73, "asymmetry": 0.89, "isotope": "17O", "quadrupole_coupling_size_MHz": 3.55, "highest_NQR_line_MHz": 0.956}}}, "ground_state": {"method": "r²SCAN+U", "program": "dft", "energy_above_hull_meV_per_atom": 60, "magnetic_order": "antiferromagnetic"}, "notes_on_the_results": {"notes": ["In 10²¹ V/m², Vzz comes out as +23.1 (asymmetry 0.98) at Np. That isn't given as a value, since the f shell may be partly filled, and this calculation can't be relied on for which of its orbitals are filled.", "By Löwdin's projections, Co's d orbitals hold 7.18 electrons, and dxy + dx²−y² − (dxz + dyz)/2 − dz² is −0.29, with z along the axis of Vzz. These counts move charge from anions to cations, so they compare only between sites with like neighbours, and to about 0.03 electron. A positive imbalance makes Vzz more positive, but uneven p orbitals, which aren't counted, often outweigh it.", "Where the asymmetry is near 1, Vzz's sign and axis say little.", "The remaining notes are on the crystal's structure and ground state.", "The electrons with a U may settle in several states, and this is the lowest that a search found in this cell."]}, "run_times": {"this_property": ["r²SCAN+U single point with electric field gradients (24 atoms, 128 k-points, spin-polarised): 69 s on 16 vCPUs (Intel Xeon).", "r²SCAN+U single point (24 atoms, 128 k-points, spin-polarised): 2.2 min on 16 vCPUs (Intel Xeon).", "Together these used 53 vCPU-minutes."]}}